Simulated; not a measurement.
{"material": "amorphous SiO₂/largely crystalline HfO₂ with an oxide layer of Na", "family": "dipole layers between amorphous silica and largely crystalline hafnia", "design": {"dopant": "Na", "codopant": null, "share": 50}, "added_cations_1e14_per_cm2": {"Na": 7.26}, "method": "Learned potentials made this structure. NEP89 quenched the two films, and PET-MAD relaxed them, and then, with every mass set to 25 u, melted the middle of the stack at 5000 K, held it at 3200 K for 4.5 ps, cooled it to 1400 K in 9 ps and then to 100 K, and relaxed it. r²SCAN at 500 eV (PAW, Γ point, dipole correction) then relaxed it for up to 12 steps, towards 0.12 eV/Å. Atoms tagged 0 stayed where the potentials put them, and those tagged 2 moved as one body. The undoped stacks' and crystalline oxides' values were calculated beforehand in the DFT code, with the same PAW files. A threshold shift is the vacuum step of a blank, which is the same stack with a layer of HfO₂, less this stack's.", "check_against_measurements": "This method missed its check: for six elements, differences between mean shifts were 0.32 V off, where 0.25 was allowed and predicting no change gives 0.44. That supports a large change's direction, and not its size. The other quantities are unchecked. No measured shift was compared for Na.", "limits": "There is no silicon channel, gate metal or fixed charge, and the layer was put at the interface by hand. The potentials have no explicit long-range electrostatics. PET-MAD's energies favour large dipoles more than r²SCAN's do, so it probably exaggerates differences between layers. The slab's free faces can set its gap. The melt's height is fixed by an assumed volume for each oxide, which the added thickness mostly repeats.", "note": "This is one small glass. Its step scatters from glass to glass by 0.6 to 1.2 V, depending on the layer, so only the mean of many is a prediction. A state's shares are as the DFT code divides it among the atoms, and another division would give other shares.", "zero_of_the_shifts": "The blank only adds HfO₂ to HfO₂, which should shift nothing, yet its vacuum step lies 0.26 ± 0.05 V from that of the stack with no layer, for an unknown cause. So the zero of these shifts is unsure by about that much, and those from the blank were mostly more negative than the measured ones.", "threshold_shift_of_all_cells_V": {"mean": -1.595, "standard_error": 0.097, "cells": 127, "mean_from_the_stack_with_no_layer": -1.33}, "r2SCAN": {"vacuum_step_hafnia_less_silica_eV": -0.405, "slab_gap_eV": 3.898, "highest_filled_state_shares": {"O": 0.95, "Si": 0.01, "Hf": 0.04, "Na": 0.01}, "lowest_empty_state_shares": {"O": 0.61, "Si": 0.19, "Hf": 0.02, "Na": 0.18}, "threshold_shift_V": -0.934, "largest_force_left_eV_per_angstrom": 0.091, "dopants": {"Na": {"effective_coordination_number": 3.81, "oxygen_bond_angstrom": 2.401, "share_of_its_oxygens_on_Si": 0.76, "share_of_its_oxygens_on_Hf": 0.48}}, "Si_O_Si_bridges": 41, "oxygens_on_one_Si": 14, "O_O_bonds": 0}, "structure_from_the_learned_potentials": {"cell_angstrom": [10.5, 10.5, 28.0], "elements": "O Si O O O O Si O O O Si O O O Si O O Si O Si O Si O O O Si O Si Si O Si Si O O O O Si O O O O O Si O O O O O Si Si Si Si O O O O O O O O Si O O Si Si Si O O Si O Si O Hf O O O Hf Hf Hf O O O Hf Hf O O O Hf Hf O O Hf O O O O Hf O O Hf Hf Hf O O O O O O Hf O Hf O O O O O Hf O Hf Hf O Hf O Hf O O O O O O Hf O Hf O O O O O Hf Hf O O O O Na Na Na Na O Na Na Na Na O O O", "tags": "101011110110010110111010100010111101110000100001001010100100000101101100222222211122122112121111122112221122211121212121212121212211221212111211111111111111", "positions_angstrom": [[5.786, 1.125, 13.02], [9.276, 6.598, 8.738], [1.958, 0.539, 13.573], [2.996, 5.014, 5.021], [7.596, 1.828, 11.15], [7.308, 7.408, 11.182], [8.987, 4.709, 15.522], [7.988, 9.904, 10.443], [1.563, 6.036, 6.752], [9.261, 6.162, 10.266], [2.654, 9.709, 12.898], [9.256, 2.443, 7.305], [2.486, 1.594, 8.745], [6.799, 9.292, 12.803], [8.118, 1.306, 7.194], [5.396, 8.995, 10.601], [5.221, 5.567, 12.646], [5.619, 5.34, 8.292], [2.993, 10.063, 11.33], [4.244, 10.103, 10.3], [10.476, 5.49, 15.628], [3.418, 9.474, 7.275], [0.829, 2.111, 15.617], [8.483, 7.932, 8.219], [6.182, 10.012, 15.182], [4.455, 5.193, 5.724], [5.246, 6.572, 5.361], [1.819, 4.564, 6.088], [5.68, 10.123, 13.683], [4.248, 5.209, 7.382], [1.973, 0.997, 15.186], [1.033, 2.251, 9.538], [9.408, 2.582, 19.239], [9.904, 1.287, 9.682], [0.328, 7.123, 8.684], [7.527, 4.878, 11.643], [6.89, 8.941, 11.205], [1.252, 2.612, 11.041], [0.644, 3.569, 8.592], [4.739, 2.2, 7.438], [10.146, 8.079, 6.31], [4.772, 8.794, 6.699], [8.384, 6.279, 11.63], [6.522, 4.073, 7.773], [7.016, 1.912, 6.16], [3.622, 9.763, 8.878], [6.17, 6.789, 7.82], [5.062, 1.0, 10.476], [5.922, 2.996, 6.682], [5.887, 7.631, 6.446], [8.312, 0.951, 9.929], [8.675, 8.676, 6.794], [1.843, 8.363, 13.045], [8.685, 10.321, 6.843], [1.573, 10.132, 16.003], [0.257, 4.085, 5.985], [2.465, 3.141, 6.609], [9.336, 6.633, 12.827], [2.119, 8.528, 7.128], [7.323, 1.287, 8.609], [10.026, 3.853, 7.438], [3.101, 0.407, 6.542], [5.366, 3.873, 5.422], [5.905, 4.814, 11.415], [0.922, 7.451, 7.191], [5.991, 1.785, 11.544], [5.411, 3.274, 11.551], [9.201, 5.213, 7.839], [4.558, 5.038, 14.097], [5.491, 5.307, 9.906], [3.167, 1.871, 7.29], [7.318, 8.254, 5.956], [9.73, 2.553, 21.45], [8.375, 9.556, 22.91], [3.124, 6.052, 22.92], [8.374, 6.052, 22.912], [9.743, 6.051, 21.443], [7.073, 4.3, 22.549], [9.742, 9.554, 21.441], [7.815, 5.829, 15.58], [6.702, 1.256, 17.1], [7.056, 9.669, 18.844], [1.828, 7.802, 22.55], [7.08, 7.803, 22.541], [3.719, 3.967, 17.026], [8.316, 0.816, 20.96], [5.925, 2.554, 22.978], [0.038, 2.491, 17.487], [8.285, 7.934, 18.716], [3.066, 4.295, 20.969], [3.369, 1.815, 15.284], [1.82, 0.804, 22.557], [9.986, 7.915, 17.36], [4.413, 9.564, 19.359], [4.233, 5.979, 19.33], [9.1, 4.145, 17.162], [5.834, 9.758, 17.212], [0.672, 2.553, 22.979], [5.595, 4.3, 21.165], [3.066, 4.381, 18.798], [0.222, 5.965, 17.618], [4.49, 6.053, 21.447], [0.347, 4.3, 21.167], [5.935, 6.058, 22.97], [4.641, 7.98, 17.217], [9.383, 0.779, 17.235], [3.079, 7.805, 20.966], [5.594, 0.807, 21.165], [4.478, 2.554, 21.456], [1.984, 9.269, 18.672], [3.143, 0.655, 18.877], [7.07, 6.229, 18.718], [5.936, 9.551, 22.971], [4.291, 0.644, 17.275], [5.605, 7.804, 21.153], [2.081, 6.496, 17.94], [7.073, 0.805, 22.548], [8.91, 3.506, 14.516], [4.49, 9.554, 21.449], [6.2, 6.241, 16.757], [3.116, 2.556, 22.938], [3.407, 7.803, 18.802], [8.317, 4.294, 20.961], [7.742, 4.245, 18.842], [0.683, 6.056, 22.974], [1.148, 4.109, 18.13], [3.124, 9.556, 22.921], [9.563, 6.068, 19.251], [0.346, 0.807, 21.166], [3.065, 0.816, 20.97], [5.002, 2.616, 16.392], [4.942, 6.223, 15.164], [1.822, 4.3, 22.556], [8.367, 2.554, 22.929], [7.226, 8.078, 16.906], [0.357, 7.803, 21.157], [2.982, 4.918, 13.827], [8.33, 7.805, 20.956], [7.932, 1.028, 18.832], [0.358, 9.786, 17.651], [9.583, 9.586, 19.314], [0.682, 9.55, 22.972], [6.842, 2.595, 19.357], [1.295, 1.201, 18.314], [8.079, 7.802, 14.509], [0.651, 7.883, 11.127], [3.408, 7.912, 15.162], [9.505, 3.167, 12.321], [3.85, 2.558, 19.305], [2.048, 4.007, 15.526], [8.113, 1.514, 15.296], [2.862, 2.812, 12.573], [0.996, 6.322, 13.694], [6.324, 4.232, 17.284], [5.261, 3.655, 14.676], [4.168, 9.536, 13.59]]}, "structure_after_r2SCAN": {"cell_angstrom": [10.5, 10.5, 28.0], "elements": "O Si O O O O Si O O O Si O O O Si O O Si O Si O Si O O O Si O Si Si O Si Si O O O O Si O O O O O Si O O O O O Si Si Si Si O O O O O O O O Si O O Si Si Si O O Si O Si O Hf O O O Hf Hf Hf O O O Hf Hf O O O Hf Hf O O Hf O O O O Hf O O Hf Hf Hf O O O O O O Hf O Hf O O O O O Hf O Hf Hf O Hf O Hf O O O O O O Hf O Hf O O O O O Hf Hf O O O O Na Na Na Na O Na Na Na Na O O O", "tags": "101011110110010110111010100010111101110000100001001010100100000101101100222222211122122112121111122112221122211121212121212121212211221212111211111111111111", "positions_angstrom": [[5.74, 1.235, 12.9], [9.276, 6.598, 8.738], [1.95, 0.736, 13.438], [2.996, 5.014, 5.021], [7.605, 1.927, 11.097], [7.297, 7.502, 11.137], [8.93, 4.998, 15.344], [8.045, 9.969, 10.47], [1.563, 6.036, 6.752], [9.215, 6.167, 10.255], [2.655, 9.883, 12.837], [9.256, 2.443, 7.305], [2.486, 1.594, 8.745], [6.804, 9.402, 12.801], [8.118, 1.306, 7.194], [5.429, 9.134, 10.585], [5.16, 5.756, 12.544], [5.619, 5.34, 8.292], [3.034, 10.235, 11.285], [4.27, 10.22, 10.256], [10.415, 5.786, 15.425], [3.418, 9.474, 7.275], [0.766, 2.355, 15.415], [8.483, 7.932, 8.219], [6.172, 10.308, 15.115], [4.455, 5.193, 5.724], [5.246, 6.572, 5.361], [1.819, 4.564, 6.088], [5.665, 10.27, 13.626], [4.248, 5.209, 7.382], [1.937, 1.254, 15.027], [1.041, 2.262, 9.545], [9.376, 2.898, 19.04], [9.928, 1.321, 9.671], [0.328, 7.123, 8.684], [7.512, 5.002, 11.706], [6.905, 9.035, 11.211], [1.271, 2.659, 11.035], [0.644, 3.569, 8.592], [4.739, 2.2, 7.438], [10.146, 8.079, 6.31], [4.772, 8.794, 6.699], [8.372, 6.395, 11.629], [6.522, 4.073, 7.773], [7.016, 1.912, 6.16], [3.622, 9.763, 8.878], [6.17, 6.789, 7.82], [5.084, 1.131, 10.348], [5.922, 2.996, 6.682], [5.887, 7.631, 6.446], [8.333, 1.005, 9.93], [8.675, 8.676, 6.794], [1.821, 8.55, 12.987], [8.685, 10.321, 6.843], [1.55, 10.393, 15.854], [0.257, 4.085, 5.985], [2.465, 3.141, 6.609], [9.37, 6.861, 12.748], [2.119, 8.528, 7.128], [7.323, 1.287, 8.609], [10.026, 3.853, 7.438], [3.101, 0.407, 6.542], [5.366, 3.873, 5.422], [5.906, 4.932, 11.413], [0.922, 7.451, 7.191], [5.987, 1.906, 11.447], [5.419, 3.392, 11.51], [9.201, 5.213, 7.839], [4.498, 5.247, 13.989], [5.51, 5.376, 9.888], [3.167, 1.871, 7.29], [7.318, 8.254, 5.956], [9.7, 2.876, 21.256], [8.345, 9.88, 22.716], [3.094, 6.376, 22.726], [8.345, 6.375, 22.718], [9.713, 6.375, 21.249], [7.043, 4.623, 22.355], [9.713, 9.877, 21.247], [7.752, 6.112, 15.406], [6.642, 1.558, 16.989], [7.034, 9.967, 18.705], [1.798, 8.125, 22.356], [7.05, 8.126, 22.347], [3.677, 4.268, 16.85], [8.286, 1.14, 20.766], [5.895, 2.878, 22.784], [-0.021, 2.792, 17.283], [8.255, 8.232, 18.534], [3.037, 4.618, 20.775], [3.311, 2.106, 15.103], [1.79, 1.128, 22.363], [9.935, 8.235, 17.135], [4.39, 9.883, 19.14], [4.178, 6.297, 19.131], [9.047, 4.453, 16.977], [5.765, 10.044, 17.13], [0.642, 2.876, 22.786], [5.566, 4.624, 20.971], [3.012, 4.699, 18.604], [0.182, 6.28, 17.406], [4.46, 6.376, 21.254], [0.317, 4.623, 20.973], [5.905, 6.381, 22.776], [4.595, 8.268, 17.042], [9.334, 1.078, 17.048], [3.049, 8.128, 20.772], [5.564, 1.13, 20.971], [4.448, 2.877, 21.263], [1.934, 9.596, 18.525], [3.085, 0.976, 18.694], [7.041, 6.529, 18.549], [5.906, 9.874, 22.777], [4.222, 0.952, 17.09], [5.575, 8.128, 20.96], [2.033, 6.839, 17.709], [7.043, 1.129, 22.355], [8.855, 3.768, 14.366], [4.46, 9.878, 21.255], [6.146, 6.536, 16.604], [3.086, 2.879, 22.744], [3.349, 8.115, 18.619], [8.287, 4.617, 20.767], [7.7, 4.541, 18.669], [0.653, 6.38, 22.78], [1.108, 4.422, 17.9], [3.094, 9.879, 22.728], [9.553, 6.402, 19.053], [0.316, 1.13, 20.972], [3.035, 1.14, 20.777], [4.962, 2.891, 16.268], [4.848, 6.439, 15.05], [1.792, 4.623, 22.362], [8.337, 2.878, 22.735], [7.182, 8.379, 16.757], [0.327, 8.127, 20.963], [2.931, 5.099, 13.695], [8.3, 8.128, 20.762], [7.902, 1.333, 18.665], [0.314, 10.092, 17.486], [9.557, 9.898, 19.13], [0.652, 9.873, 22.779], [6.818, 2.901, 19.21], [1.25, 1.527, 18.107], [8.34, 8.133, 14.58], [0.496, 8.1, 11.16], [3.28, 8.087, 15.099], [9.674, 3.252, 12.284], [3.807, 2.878, 19.106], [1.994, 4.236, 15.399], [8.026, 1.771, 15.15], [2.905, 2.928, 12.59], [1.046, 6.458, 13.528], [6.269, 4.53, 17.126], [5.234, 3.872, 14.528], [4.152, 9.683, 13.56]]}, "run_times": ["melt and quench of 2 cells with the learned potential PET-MAD, 64 runs (156 atoms): 2,113 to 5,849 s each on 4 vCPUs (AMD EPYC, Intel Xeon).", "r²SCAN relaxation, 127 runs (156 atoms): 108 to 734 s each on 16 vCPUs (AMD EPYC, Intel Xeon).", "HSE06 single point, 4 runs (156 atoms): 373 to 751 s each on 16 vCPUs (AMD EPYC, Intel Xeon)."]}